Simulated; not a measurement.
{"step": "Ir(CH2CHCH2)(CO)3* → Ir(CH2CHCH2)(CO)2* + CO*", "face": "IrAl(110)", "about": "Part of a network of reactions for the thermal atomic layer deposition of IrAl on itself. The slab was cut from the crystal at rev-vdW-DF2's lattice (a = 3.006 Å), and is 6.5 Å thick, with its lowest 50% of atoms held and Al and Ir outermost. In rev-vdW-DF2 it had the lowest surface energy, by only 1 to 3%, of 8 endings of 5 low-index faces that aren't polar, each in its smallest cell, at chemical potentials midway between those of the film's equilibria with its two neighbouring solids. In rev-vdW-DF2's tests of this slab with Cl, CO and an adatom, a finer k-mesh than the energies' moved an energy of adsorption by up to 0.04 eV (2.2%), a wider cell (where the site was the same) by 0.02 eV (1.0%), and more held layers by 0.08 eV (4.1%), where the percentages are of those energies' mean size.", "method": "Plane-wave PAW DFT in our DFT code. rev-vdW-DF2 made the structures and vibrations, from starts that learned potentials proposed, and r²SCAN+rVV10, optB88-vdW and RPBE are single points on those structures. optB88-vdW is close kin to rev-vdW-DF2, so their agreement shows little, and RPBE has no dispersion, so it binds large fragments too weakly. A star marks what is adsorbed. Each fragment is alone in its cell on a clean face, where a film that grows is crowded and rough. Energies are electronic, with no zero-point energy unless they say so. The slab is Al56Ir56, with its lowest 56 atoms held, in a cell of 1.79 nm² by 25 Å, with a dipole correction. Its k-mesh is 2×2 shifted for structures and 2×2 shifted for energies, which are extrapolated from a Gaussian smearing of 0.2 eV. Each energy had a search for lower electronic states. rev-vdW-DF2's also tested for a magnet, and the other methods have spin only where it found one. Wavenumbers are with the slab held still, so by the reduced mass the stretch of a bond to one of its atoms is too low, by up to about half where that atom is much the lighter. Reactants and products are each at their lowest found, and apart, from runs that aren't among those timed here. For a metal complex that any cycle doses, a whole silane, H2, O2, O3 and N2O, that is only among the forms in which it lands from the gas. Free molecules and solids were relaxed in rev-vdW-DF2 too, in cells and meshes of their own, and each method has one cutoff for them and the slab. Atoms count as bonded within 1.22 times the sum of their covalent radii plus 0.1 Å, and hollows of different stacking aren't told apart.", "search": "The learned potential PET-MAD began 18 scans and 40 guesses with the bonds half made, and refined the lowest, which it also tried at 24 other places. Another learned potential climbed from 32 copies of the lowest tops. DFT tried 2 of the lowest paths, and a lower one may exist. Moves between sites and conformers are taken to be faster than the step. One calculator jumped between all these structures, which is the likely cause of any warning on its trajectory's energy.", "known_errors": ["Against 15 barriers of small molecules on Ru, Rh, Ir and NiAl, derived from measurements (three are those of functionals that match molecular beams, one of them RPBE), the mean absolute error was 0.41 eV (46% of the mean size) in rev-vdW-DF2, 0.50 (55%) in r²SCAN+rVV10, 0.35 (39%) in optB88-vdW and 0.16 (18%) in RPBE. On average rev-vdW-DF2 put the 7 from the gas 0.56 eV (77%) too low, the 5 splittings on the surface 0.29 eV (31%) too low and the 3 recombinations 0.28 eV (22%) too high. In rev-vdW-DF2, 29 differences between them of over 0.2 eV (0.87 on average) were 58% off, and 86% had the right sign. So rev-vdW-DF2 missed our pass mark (0.2 eV and 25%, with differences under 50% off and 85% right in sign). RPBE met it. Trends between faces are barely tested. No measured case had a halogen, a precursor or a large ligand, or was on Mo or a silicide.", "In all 26 whole reactions that were checked against tabulated enthalpies (of metal halides, carbonyls and RuO₄), all four methods put the way from the gaseous precursor to the film too far uphill, by a mean 1.6 to 1.9 eV a molecule (47% to 57% of the mean size). Their spread doesn't show this error, and how it's shared among the steps is unknown.", "A random 162 steps were searched again on PET-MAD alone, about three times as hard and from another seed. In rev-vdW-DF2 its top was over 0.1 eV lower (about 14% of a typical barrier) in 24, and that much higher in 11. Only 10 of the lower ones were converged saddles that lead to the products, and those were at most 0.5 eV lower.", "As a test of the program alone, VASP made r²SCAN+rVV10 single points on the same structures for 1099 steps of smaller fragments without spin. Its barriers differed from our DFT code's by a mean 0.004 eV (0.6% of their mean size), and by at most 0.03."], "outcome": "The top is a saddle that was converged on DFT's forces, with a negative curvature along its mode. DFT relaxations from its two sides gave the structures before and after it. Those could stop at 0.05 eV/Å, so either may be a shelf and no true minimum.", "top_above_the_reactants_eV": {"rev-vdW-DF2": 0.51, "r²SCAN+rVV10": 0.5, "optB88-vdW": 0.53, "RPBE": 0.48, "range": "0.05 eV, 10% of their mean size (0.03 eV without RPBE)"}, "top_above_the_free_molecule_eV": {"rev-vdW-DF2": -3.1, "r²SCAN+rVV10": -3.56, "optB88-vdW": -2.97, "RPBE": -1.21, "range": "2.35 eV, 87% of their mean size (0.59 eV without RPBE)", "signs": "agree"}, "reaction_energy_eV": {"rev-vdW-DF2": -0.88, "r²SCAN+rVV10": -1.01, "optB88-vdW": -0.86, "RPBE": -1.22, "range": "0.36 eV, 36% of their mean size (0.15 eV without RPBE)", "signs": "agree"}, "rates": {"about": "By transition-state theory, at kT/h over the highest in free energy of the top and the two sides, with no tunnelling, diffusion or count of equivalent paths. Where two fragments meet, a constant is per site, and is to be multiplied by both coverages. The adsorbate's atoms vibrate harmonically on a rigid slab, with imaginary modes and those under 50 cm⁻¹ raised to that, which understates the entropy of what is loosely bound.", "°C": [200, 300, 400], "forward": {"rev-vdW-DF2_zero_point_change_to_the_top_eV": -0.05, "rev-vdW-DF2_prefactor_over_the_top_at_300_°C_per_s": "4.5e+12", "log10_rate_constant_per_s": {"rev-vdW-DF2": [7.7, 8.6, 9.2], "r²SCAN+rVV10": [7.8, 8.7, 9.3], "optB88-vdW": [7.5, 8.4, 9.1], "RPBE": [8.0, 8.9, 9.4], "range": [0.5, 0.5, 0.3], "range_without_RPBE": [0.3, 0.3, 0.2]}}, "backward": {"rev-vdW-DF2_zero_point_change_to_the_top_eV": -0.06, "rev-vdW-DF2_prefactor_over_the_top_at_300_°C_per_s": "1.2e+12", "log10_rate_constant_per_s": {"rev-vdW-DF2": [-2.1, 0.4, 2.1], "r²SCAN+rVV10": [-3.4, -0.7, 1.2], "optB88-vdW": [-2.1, 0.4, 2.1], "RPBE": [-5.4, -2.3, -0.2], "range": [3.3, 2.7, 2.3], "range_without_RPBE": [1.3, 1.1, 0.9]}}, "from_the_gas": {"about": "Of an ideal gas that is trapped at every collision, and then either leaves or takes this step, on 15 sites a nm².", "collisions_per_site_and_s_at_10_Pa": [4500.0, 4100.0, 3800.0], "log10_chance_per_collision": {"rev-vdW-DF2": [0.0, 0.0, 0.0], "r²SCAN+rVV10": [0.0, 0.0, 0.0], "optB88-vdW": [0.0, 0.0, 0.0], "RPBE": [0.0, 0.0, 0.0], "range": [0.0, 0.0, 0.0], "range_without_RPBE": [0.0, 0.0, 0.0]}}}, "in_rev-vdW-DF2": {"apart": {"Ir(CH2CHCH2)(CO)3*": "Ir to 2 Al and 2 Ir; C to 1 Ir (×3)", "Ir(CH2CHCH2)(CO)2*": "Ir to 1 Al and 2 Ir; C to 1 Ir (×2)", "CO*": "C to 1 Ir"}, "along_the_path": {"before": {"eV_against_the_top_on_the_structures_mesh": -0.01, "parting_Ir1–C10_Å": 2.27, "bonded": "Ir to 1 Al and 2 Ir; C to 1 Ir (×4)"}, "top": {"eV_against_the_top_on_the_structures_mesh": 0.0, "parting_Ir1–C10_Å": 2.6, "bonded": "Ir to 1 Al and 2 Ir; C to 1 Ir (×4)"}, "after": {"eV_against_the_top_on_the_structures_mesh": -0.66, "parting_Ir1–C10_Å": 3.85, "bonded": "Ir to 2 Al and 2 Ir; C to 1 Ir (×4)"}}, "at_the_top": {"bonds_to_the_slab_Å": {"Ir1–Al(s)": [2.37], "Ir1–Ir(s)": [2.73, 3.02], "C2–Ir(s)": [2.21], "C5–Ir(s)": [2.24], "C10–Ir(s)": [1.9], "C14–Ir(s)": [1.95]}, "own_bonds_Å": {"C2–C5": 1.5, "Ir1–C7": 2.11, "C5–C7": 1.52, "C10–O11": 1.17, "Ir1–C12": 1.87, "C12–O13": 1.16, "Ir1–C14": 2.14, "C14–O15": 1.18}, "bader_charge_e": -1.14, "bader_charges_e": {"Ir1": -0.07, "C2": -0.13, "C5": -0.11, "C7": -0.14, "C10": 0.84, "O11": -1.1, "C12": 0.94, "O13": -1.09, "C14": 0.77, "O15": -1.08}, "work_function_eV": {"clean": 5.18, "with_it": 5.17}, "d_band_centre_of_the_bonded_atoms_when_clean_eV": -1.7, "largest_move_of_a_slab_atom_Å": 0.27, "wavenumbers_cm-1": "9i 49 60 63 73 91 116 130 140 201 209 263 302 323 360 371 406 427 443 454 460 467 502 526 612 682 758 830 919 994 1034 1042 1108 1166 1268 1405 1413 1815 1910 1999 2805 2925 2933 2949 2995", "structure_Å": "Ir1 0.00 0.00 1.97; C2 -4.40 0.55 1.97; H3 -4.60 -0.37 2.54; H4 -5.06 1.35 2.35; C5 -2.96 0.96 1.96; H6 -2.78 1.94 2.45; C7 -2.03 -0.10 2.54; H8 -2.41 -1.11 2.27; H9 -2.08 -0.07 3.64; C10 2.59 -0.17 1.91; O11 3.06 -0.26 2.98; C12 0.25 1.46 3.11; O13 0.41 2.35 3.82; C14 0.00 -2.14 1.87; O15 0.02 -2.81 2.84; Al(s) -0.23 1.05 -0.15; Ir(s) 2.33 -0.05 0.04; Ir(s) -0.10 -1.84 -0.05; Ir(s) -4.99 0.02 -0.09; Ir(s) -2.71 1.71 -0.13"}}, "notes": ["Whatever has over nine atoms other than H is in a wider cell than the rest. Each energy is taken against its own cell's clean slab."], "run_times": ["a search for a fragment's poses with the learned potential PET-MAD (127 atoms): 1,617 s on 16 vCPUs (Intel Xeon).", "a search for a step's saddles with the learned potential PET-MAD (127 atoms): 1,235 s on 16 vCPUs (AMD EPYC).", "rev-vdW-DF2 search for a saddle and its ends in our DFT code, with the learned potential PET-MAD choosing the steps, 2 runs (127 atoms): 968 to 4,166 s each on 16 vCPUs (AMD EPYC, Intel Xeon).", "rev-vdW-DF2 relaxation of a slab in our DFT code (112 atoms): 81 s on 16 vCPUs (AMD EPYC).", "rev-vdW-DF2 single point on a slab in our DFT code, with a search for lower electronic states, 3 runs (112 to 127 atoms): 57 to 543 s each on 16 vCPUs (AMD EPYC).", "r²SCAN+rVV10 single point on a slab in our DFT code, with a search for lower electronic states, 2 runs (112 to 127 atoms): 245 to 329 s each on 16 vCPUs (AMD EPYC, Intel Xeon).", "optB88-vdW single point on a slab in our DFT code, with a search for lower electronic states, 2 runs (112 to 127 atoms): 67 to 75 s each on 16 vCPUs (AMD EPYC).", "RPBE single point on a slab in our DFT code, with a search for lower electronic states, 2 runs (112 to 127 atoms): 39 to 50 s each on 16 vCPUs (AMD EPYC).", "searches for saddles and their ends with a learned potential, and not DFT (127 atoms): 30 s on one shared H100.", "rev-vdW-DF2 force constants of an adsorbate by finite differences in our DFT code, 3 runs (127 atoms): 694 to 1,273 s each on 16 vCPUs (AMD EPYC, Intel Xeon)."]}